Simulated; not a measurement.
{"formula": "SrCu(OH)4·H2O", "space_group": "P2/c", "property": "surface energy and band edges", "of": {"face": "(1 0 -1)", "termination": "half a plane of Cu, with H at 0.12 Å beneath it as cut"}, "method": {"name": "r²SCAN on a slab, with HSE06 for the band edges that are marked so", "program": "dft"}, "notes": ["The cut leaves half of one plane on each side, and a face that ends in a whole plane can have very different values.", "The slab is bare and stoichiometric. A learned potential (PET-OMat) chose its cut and starting positions, from which r²SCAN relaxed it, with its middle held.", "The remaining notes are on the crystal's structure and ground state.", "r²SCAN can choose the wrong magnetic order, or give one to a crystal that really has none."], "caution": "Some of these results are doubtful; see the notes after them.", "structure": {"cell": {"a": 5.37, "b": 6.215, "c": 7.922, "beta": 107.97}, "sites": [["Sr", "2e", 0, 0.4514, 0.25], ["Cu", "2a", 0, 0, 0], ["O", "2f", 0.5, 0.6148, 0.25], ["O", "4g", 0.154, 0.2791, 0.0031], ["O", "4g", 0.2818, 0.1539, 0.4445], ["H", "4g", 0.3418, 0.2678, 0.0313], ["H", "4g", 0.3703, 0.0477, 0.3952], ["H", "4g", 0.4329, 0.2905, 0.646]], "relaxed_in": "r²SCAN", "starting_structure": "a calculated one from the Materials Project", "slab": {"atoms": 208, "thickness_A": 20.0, "surface_cell": {"a": 6.21, "b": 16.17, "gamma": 90.0}}}, "values": {"surface_energy_J_per_m2": null, "ionisation_energy_eV": null, "electron_affinity_eV": null}, "ground_state": {"method": "r²SCAN", "program": "dft", "energy_above_hull_meV_per_atom": 8, "magnetic_order": "antiferromagnetic"}, "notes_on_the_results": {"notes": ["The slab, or the cell that it's set against, may not have kept the crystal's state of spins and orbitals. So its figures are unreliable, and none is given as a value.", "The cut breaks 8.0 Sr–O (2.58 to 2.87 Å) and 4.0 Cu–O (1.92 to 1.95 Å) bonds per nm², besides 8.0 H···O (2.09 to 2.28 Å) hydrogen bonds, for the two new faces together.", "The remaining notes are on the crystal's structure and ground state.", "Without a U, the gap in r²SCAN of a compound with moments on an open d shell can be several times too narrow."], "on_the_method": {"known_error": "None applies, since it gives no value."}}, "run_times": {"this_property": ["The learned potential PET-OMat, first guess at the structure, which DFT may not use (52 atoms): 11 s on 4 vCPUs (AMD EPYC).", "The learned potential PET-OMat, screening and relaxations of candidate slabs, 8 runs: from 10 s (at most 96 atoms) to 22 min (at most 200 atoms, 9 faces) on 16 vCPUs, summing to 56 min.", "r²SCAN single point, 22 runs (spin-polarised): from 13 s (52 atoms, 28 k-points) to 10 min (208 atoms, 10 k-points, cell with vacuum) on 16 vCPUs (Intel Xeon), summing to 72 min.", "r²SCAN single point (260 atoms, 30 k-points, spin-polarised, cell with vacuum): 23 min on 32 vCPUs (Intel Xeon).", "r²SCAN relaxation in a fixed cell, 9 runs (spin-polarised, cell with vacuum): from 49 s (52 atoms, 9 k-points, 6 steps) to 15 min (208 atoms, 8 k-points, 6 steps) on 16 vCPUs, summing to 48 min.", "r²SCAN single point with band energies, 5 runs (spin-polarised): from 17 s (52 atoms, 18 k-points, bands at 1 k-point) to 20 min (208 atoms, 10 k-points, bands at 17 k-points, cell with vacuum) on 16 vCPUs (Intel Xeon), summing to 48 min.", "HSE06 single point with band energies (52 atoms, 18 k-points, bands at 2 k-points, spin-polarised): 92 s on 16 vCPUs (Intel Xeon).", "HSE06 single point, 4 runs (spin-polarised, cell with vacuum): from 60 s (52 atoms, 4 k-points) to 12 min (156 atoms, 3 k-points) on 16 vCPUs (Intel Xeon), summing to 25 min.", "Together these used 79 vCPU-hours.", "These runs were for 6 cuts of its faces together."]}}